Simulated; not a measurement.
{"material": "amorphous Si₄₇Y₃₁Al₂₂ oxide", "nominal_atomic_percent": {"Al": 8.04, "O": 63.44, "Si": 17.18, "Y": 11.33}, "how_its_cells_were_made": "The learned potential PET-MAD-S 1.6 cooled 6 melts of about 101 atoms (starting temperature 3600 to 4300 K) at 79 to 94 K/ps, with its pressure corrected to DFT's, to 45% of their starting temperature, and then to 300 K in a few ps. VASP, in r²SCAN+rVV10 without spin, then relaxed each glass's atoms and volume at 0 K. Springs kept the hot anions from pairing. So fast a quench leaves more disorder than a real glass has, and the composition may really crystallise or unmix.", "cell": "Number 6 of 6. One cell's values scatter about the glass's.", "atoms_in_the_cell": {"Al": 8, "O": 66, "Si": 18, "Y": 12}, "structure": {"method": "A learned potential's quench, last relaxed in r²SCAN+rVV10 by our DFT code.", "cubic_cell_side_angstrom": 11.147, "positions_angstrom": {"Al": [[0.79, 9.9, 4.5], [6.42, 6.31, 8.82], [6.64, 7.37, 3.12], [3.05, 11.03, 2.53], [8.24, 5.12, 1.97], [4.0, 0.23, 8.23], [9.2, 2.54, 7.12], [4.72, 8.77, 1.69]], "O": [[10.05, 10.97, 1.39], [2.71, 0.74, 1.01], [2.03, 7.5, 9.51], [4.59, 4.08, 5.49], [9.86, 3.69, 8.27], [10.47, 9.49, 3.66], [8.62, 9.43, 10.91], [5.66, 0.9, 8.11], [3.11, 0.25, 6.79], [6.37, 8.53, 6.5], [1.61, 4.84, 9.89], [5.04, 3.65, 2.89], [9.03, 9.16, 8.3], [8.22, 4.59, 3.66], [4.72, 0.34, 2.97], [10.51, 2.82, 3.62], [3.08, 6.21, 0.49], [0.7, 5.64, 5.57], [0.86, 6.67, 2.69], [3.16, 9.29, 2.26], [10.42, 6.11, 8.56], [10.04, 8.17, 1.49], [3.09, 5.23, 3.51], [0.81, 2.4, 10.24], [9.15, 3.64, 5.73], [5.25, 1.57, 0.39], [6.63, 9.65, 9.18], [10.05, 7.68, 5.55], [5.07, 9.21, 0.1], [0.31, 10.83, 8.44], [9.91, 5.51, 1.83], [6.08, 5.1, 10.23], [5.85, 9.09, 3.1], [1.83, 11.1, 3.78], [0.08, 2.04, 6.92], [4.03, 7.59, 5.54], [4.8, 7.13, 2.32], [8.03, 2.08, 3.83], [3.25, 3.16, 11.11], [7.24, 0.01, 2.67], [6.97, 6.25, 1.78], [1.37, 8.29, 4.82], [0.4, 6.7, 0.07], [7.82, 5.33, 7.93], [3.27, 0.9, 9.71], [7.67, 7.3, 9.62], [8.72, 4.74, 10.3], [5.03, 3.51, 7.97], [2.64, 2.85, 4.04], [8.27, 7.87, 3.58], [7.35, 3.73, 1.02], [4.07, 9.67, 8.72], [9.18, 0.74, 7.26], [3.08, 5.43, 7.52], [6.28, 6.49, 4.66], [7.0, 2.72, 9.64], [5.67, 6.13, 7.09], [7.33, 2.66, 7.08], [0.18, 10.92, 5.8], [8.61, 10.01, 5.13], [0.12, 9.52, 10.77], [5.04, 7.42, 9.23], [1.15, 3.97, 1.26], [1.05, 7.72, 7.18], [2.55, 3.12, 6.94], [6.08, 11.02, 5.16]], "Si": [[5.2, 8.98, 9.67], [1.87, 6.35, 10.62], [8.03, 8.84, 9.52], [3.83, 4.1, 7.02], [5.59, 7.3, 5.91], [9.28, 8.68, 4.49], [9.2, 5.09, 8.78], [9.99, 9.55, 0.63], [6.22, 2.41, 8.23], [3.73, 1.58, 11.14], [0.46, 7.23, 5.75], [3.86, 3.9, 3.98], [9.06, 3.28, 4.15], [7.28, 4.03, 10.54], [6.01, 10.64, 3.63], [10.86, 6.79, 1.55], [10.8, 0.45, 7.19], [1.64, 3.55, 10.96]], "Y": [[9.29, 0.29, 3.36], [1.95, 1.42, 5.6], [0.89, 4.45, 3.26], [2.88, 7.37, 3.5], [6.32, 1.97, 2.18], [1.08, 0.31, 10.4], [4.92, 5.31, 1.13], [7.29, 10.42, 6.85], [3.26, 7.62, 7.71], [7.04, 4.68, 5.89], [11.01, 8.26, 8.92], [0.85, 4.42, 7.66]]}}, "density": {"method": "The volume that VASP's r²SCAN+rVV10 gave after the learned potential's quench.", "known_error": "It was 4% from the measured density (root mean square) in 45 oxide glasses and dense films.", "g_per_cm3": 3.41}, "thermal_conductivity": {"method": "Calculated by the harmonic theory of Allen and Feldman, in r²SCAN+rVV10 without spin, by our plane-wave PAW DFT code. That relaxed the cell's atoms again at its volume, to 0.003 eV/Å, and found its force constants by perturbation theory, at 500 eV and Γ. They were interpolated to 4×4×4 wavevectors, with the long-ranged forces of the Born charges. A mode's diffusivity sums its couplings to the others by the heat flux, and we gave that sum's delta function a Gaussian's standard deviation of 1.3 meV, which is four spacings of the lower half of the modes. The modes have Bose–Einstein statistics, and the structure is frozen at every temperature. Anharmonicity, the long free paths of sound waves, any electrons' heat and a film's interfaces are left out.", "known_error": "It usually reads low, and it failed its check on films. For about 55 bulk oxide glasses at room temperature, it gave a median 0.8 of the measured value, and 0.65 to 1.1 for eight in ten. About a quarter of those were measured as diffusivities, which we multiplied by our own heat capacities. For 19 oxide and nitride films the median was 0.8 too, but that range was 0.5 to 1.6, and it predicted the changes between one laboratory's films no better than assuming none. In–Zn and In–Ga–Zn oxides read 0.45 to 0.75, and no oxide of Hf or Zr could be checked. Other temperatures are nearly unchecked, and the cold values can be much lower still, as Si₃N₄'s was at 100 K.", "at_300_k_w_per_m_k": 0.753, "along_x_y_and_z_at_300_k_w_per_m_k": [0.781, 0.707, 0.77], "by_temperature_w_per_m_k": {"100 K": 0.396, "150 K": 0.537, "200 K": 0.633, "250 K": 0.702, "300 K": 0.753, "400 K": 0.821, "500 K": 0.863, "600 K": 0.89}}, "dielectric_response": {"method": "Perturbation theory in r²SCAN+rVV10 by our DFT code, on a shifted 2×2×2 mesh, with the ions' part from the harmonic modes at Γ. One soft mode can dominate that part in a cell.", "known_error": "These weren't themselves checked against measurements. In 356 oxide cells both constants were a median 2% above those of a method in VASP, whose static constant erred by about 25% against measured oxides. That one was 1.6 to 1.8 times too high for five of nine films with much La or Zr, and only 0.4 to 0.6 of the four highest measured constants, those of Nb₂O₅, SrTa₂O₆, LaLuO₃ and a bismuth borate.", "electronic_dielectric_constant": 2.81, "static_dielectric_constant": 8.67, "mean_born_charges_e": {"Al": 2.79, "O": -1.86, "Si": 3.14, "Y": 3.66}}, "run_times": ["r²SCAN+rVV10 relaxation, perturbation theory with a field and Allen–Feldman sums in our DFT code (104 atoms): 456 s on 16 vCPUs (AMD EPYC)."]}